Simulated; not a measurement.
{"formula": "KEuGeS4", "space_group": "P2_1", "property": "the electronic and static permittivities, Born charges and optical vibrations at Γ", "method": {"name": "the dielectric response, starting from the crystal as relaxed in HSE06+D3", "program": "our DFT code", "as_run": ["Our DFT code calculated the response to a field and the vibrations at Γ by perturbation theory in HSE06+D3, for the relaxed crystal, in its magnetic order. The force constants come from a coarser k-mesh than usual, on which soft polar vibrations come out too soft."], "in_general": "Perturbation theory gives the electronic permittivity and, except in most magnets, the Born charges. Where it can't take the ground state's functional, another stands in. Harmonic vibrations give the ions' part. Against measurements, r²SCAN's electronic permittivity was typically 5% off (HSE06's 2%), at worst 31% high or 66% low, and the top frequency 3%. Across 120 crystals, r²SCAN's static permittivity was typically 4% off below 20, and 21% above. Our DFT code gives the electrons' response and force constants. A repeat uses VASP. Our own scripts take slopes where runs give only forces or Berry phases, impose symmetry and sum rules, find the modes, and apply Gonze and Lee's formulas.", "caveats": ["In our test on EuS, HSE06's electronic permittivity was about two fifths above the measured one."]}, "notes": ["Our DFT code calculated the response to a field and the vibrations at Γ by perturbation theory in HSE06+D3, for the relaxed crystal, in its magnetic order. The force constants come from a coarser k-mesh than usual, on which soft polar vibrations come out too soft.", "In our test on EuS, HSE06's electronic permittivity was about two fifths above the measured one."], "caution": "Some of these results are doubtful; see the notes after them.", "structure": {"cell": {"a": 6.484, "b": 6.581, "c": 8.4, "beta": 108.09}, "sites": [["K", "2a", 0.2354, 0, 0.437], ["Eu", "2a", 0.2662, 0.9794, 0.9438], ["Ge", "2a", 0.2823, 0.5189, 0.1825], ["S", "2a", 0.0712, 0.5762, 0.9248], ["S", "2a", 0.0848, 0.5251, 0.3491], ["S", "2a", 0.4684, 0.2592, 0.7721], ["S", "2a", 0.4845, 0.2447, 0.2121]], "relaxed_in": "HSE06+D3", "starting_structure": "a measured one from the Crystallography Open Database"}, "values": {"electronic_permittivity": null, "static_permittivity": null, "refractive_index": null, "birefringence": null, "lowest_optical_vibration_at_Γ_in_cm⁻¹": null, "highest_vibration_at_Γ_without_the_longitudinal_shift_in_cm⁻¹": null, "highest_vibration_at_Γ_with_the_longitudinal_shift_in_cm⁻¹": null}, "notes_on_the_results": {"notes": ["This tool's values are printed only as calculated, and are too unsure to count as results. The response to a field didn't converge with the k-points of our usual mesh, and a run on a finer one gave no result.", "Electronic permittivity ε∞, with the ions held: 5.12 along b, and from 4.02 to 5.48 in the plane of a and c, with a mean of 4.88. Well below the gap and above the vibrations, the mean gives a refractive index of 2.208, and the birefringence is 0.337.", "Born charges in e, as means over directions, with their range over an element's sites: K +1.38, Eu +3.21, Ge +2.44, S −1.78 to −1.74.", "Static permittivity, with the ions free and the cell held: 10.3 along b, and from 6.33 to 11.0 in the plane of a and c, with a mean of 9.20. Of the 4.32 that the ions add to the mean, 0.71 comes from the vibration at 101 cm⁻¹ (kinetic energy 40% S, 24% K, 18% Ge and 18% Eu), 0.55 from that at 147 cm⁻¹ (41% Eu, 27% S and 27% Ge) and 0.50 from that at 146 cm⁻¹ (68% K and 18% S). The lowest vibration that adds 0.1 or more is at 82 cm⁻¹ (48% K, 27% Eu, 13% Ge and 12% S), and adds 0.20. The polar vibrations' mean frequency, weighted by what each adds and taken over inverse squares, is 143 cm⁻¹. That leaves out those under 76 cm⁻¹, which together add only 0.09.", "Optical vibrations at Γ, without the longitudinal shift, run from 74 to 436 cm⁻¹, and number 39. The lowest one's kinetic energy is 64% K, 15% Eu and 11% S, and the highest one's 65% S and 34% Ge. With the field that a long polar wave brings, the highest frequency in any direction is 456 cm⁻¹."], "on_the_method": {"caveats": ["This tool's values are printed only as calculated, and are too unsure to count as results."]}}, "run_times": {"this_calculation": ["Our DFT code, HSE06+D3 DFPT Γ-point phonons with their ground state (14 atoms, 12 k-points, spin-polarised): 81 min on 32 vCPUs (AMD EPYC).", "Our DFT code, HSE06 single point (14 atoms, 24 k-points, spin-polarised): 1.8 min on 16 vCPUs (Intel Xeon).", "Our DFT code, HSE06 DFPT permittivity and Born charges with their ground state (14 atoms, 24 k-points, spin-polarised): 2.5 h on 32 vCPUs (Intel Xeon).", "Our DFT code, HSE06 DFPT permittivity and Born charges with their ground state, unfinished (14 atoms, 96 k-points, spin-polarised): 10 h on 32 vCPUs (AMD EPYC).", "Together these used 443 vCPU-hours."]}}